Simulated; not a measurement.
{"formula": "ScPt5Sb", "space_group": "P4/mmm", "property": "relaxed structure and formation energy", "method": {"name": "r²SCAN", "program": "our DFT code", "known_error": "On alloys and other crystals with few anions or none in our tests, it missed measured formation enthalpies by 0.05 eV per atom and volumes by 1.5% on average. Its competing phases and elements may have used one too. Put on one zero, their energies agreed within 0.13 meV per atom in nine of ten, but about one magnetic run in fifty ended in another state."}, "notes": ["A learned potential took the relaxation's first steps, and DFT finished it. No distortion of lower symmetry was looked for, except any that an order of spins or orbitals brings, so the crystal may be unstable against one.", "The values with spin–orbit coupling rest on a further run, with no atom moved. All the others leave it out. In our tests on six compounds, our DFT code and VASP differed by 0.01 eV per atom on average in the coupling's effect on the formation energy.", "The hull is built from a list of measured and predicted phases of these elements, in the same method. Most of those were relaxed by a learned potential and then loosely by DFT, which in a few left the potential's cell as it was.", "In our tests the cohesive energies of 22 transition metals missed by 0.4 eV per atom on average, and a compound carries its elements' errors in proportion.", "The states at the Fermi level are averaged over about 0.1 eV.", "A label such as Pt1 counts that element's sites, in the structure's order.", "Our list of phases has no other structure of this formula, so none was compared."], "values": {"formation_energy_eV_per_atom": -0.818, "energy_above_hull_meV_per_atom": 0, "cohesive_energy_eV_per_atom": 5.81, "band_gap_eV": 0.0, "states_at_fermi_level_per_eV_per_atom": 0.12, "unenhanced_sommerfeld_coefficient_mJ_per_K2_per_mol_of_atoms": 0.27, "density_g_per_cm3": 15.67, "volume_Å3_per_atom": 17.3, "magnetic_order": "none", "formation_energy_with_spin_orbit_eV_per_atom": -0.771, "band_gap_with_spin_orbit_eV": 0.0, "states_at_fermi_level_with_spin_orbit_per_eV_per_atom": 0.11, "dimensions_of_bonding": 3, "is_polar": false, "nearest_neighbours_Å": {"Pt–Sb": 2.69, "Pt–Pt": 2.81, "Sc–Pt": 2.81}, "neighbours": {"Sc": "12 Pt (8 at 2.81 and 4 at 2.85 Å) [cuboctahedron]", "Pt1": "8 Pt at 2.81 Å and 4 Sc at 2.85 Å [cuboctahedron]", "Pt2": "2 Sb at 2.69 Å, 2 Sc at 2.81 Å and 6 Pt (2 at 2.81 and 4 at 2.85 Å)", "Sb": "8 Pt at 2.69 Å [distorted cube]"}, "lowest_mixture_of_other_formulas": [{"formula": "ScPt3", "space_group": "Pm-3m", "share_of_atoms": 0.571, "formation_energy_eV_per_atom": -1.119, "structure_is_from": "the Materials Project"}, {"formula": "Pt5Sb2", "space_group": "Cmcm", "share_of_atoms": 0.25, "formation_energy_eV_per_atom": -0.302, "structure_is_by_analogy": true}, {"formula": "Pt3Sb2", "space_group": "R32", "share_of_atoms": 0.179, "formation_energy_eV_per_atom": -0.387, "structure_is_from": "our own calculations"}], "energy_above_that_mixture_meV_per_atom": -34}, "structure": {"cell": {"a": 4.025, "c": 7.475}, "sites": [["Sc", "1a", 0, 0, 0], ["Pt", "1c", 0.5, 0.5, 0], ["Pt", "4i", 0, 0.5, 0.2618], ["Sb", "1d", 0.5, 0.5, 0.5]], "relaxed_in": "r²SCAN", "before_relaxation": {"source": "a guess, made by putting other elements into another crystal's structure, and relaxing or resizing it with learned potentials", "space_group": "P4/mmm", "cell": {"a": 3.989, "c": 7.673}, "sites": [["Sc", "1a", 0, 0, 0], ["Pt", "1c", 0.5, 0.5, 0], ["Pt", "4i", 0, 0.5, 0.2613], ["Sb", "1d", 0.5, 0.5, 0.5]]}}, "notes_on_the_results": {"notes": ["The formation energy is relative to hcp Sc (ferromagnetic in r²SCAN, unlike the real metal; the moments lower it by about 40 meV per atom), fcc Pt and rhombohedral Sb.", "The relaxed crystal is itself among the listed phases, one built by analogy with a form of ScPt₅P.", "No lower state came from starting with parallel spins.", "Its electrons could fill whole bands, but these overlap the next by at least 1.35 eV."]}, "run_times": {"relaxation_and_ground_state": ["The learned potential PET-MAD, first guess at the structure, which DFT may not use (7 atoms): 19 s on 4 vCPUs (AMD EPYC).", "Our DFT code, r²SCAN single point, 5 runs (7 atoms): from 9 s (64 k-points, spin-polarised) to 16 s (294 k-points, spin-polarised, light settings) on 4 vCPUs (AMD EPYC), summing to 62 s.", "Our DFT code, r²SCAN relaxation (7 atoms, 294 k-points, 7 steps): 26 s on 4 vCPUs (AMD EPYC).", "Our DFT code, r²SCAN relaxation (7 atoms, 720 k-points, 4 steps): 14 s on 16 vCPUs (AMD EPYC).", "Our DFT code, r²SCAN single point with band energies (7 atoms, 384 k-points, bands at 186 k-points): 18 s on 4 vCPUs (AMD EPYC).", "Our DFT code, r²SCAN single point with density of states (7 atoms, 144 k-points, 1,152-point k-mesh for the density of states): 14 s on 4 vCPUs (AMD EPYC).", "Our DFT code, r²SCAN+SOC single point with density of states (7 atoms, 144 k-points, 1,152-point k-mesh for the density of states): 19 s on 16 vCPUs (AMD EPYC).", "Together these used 18 vCPU-minutes."]}}